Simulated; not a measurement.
{"formula": "CaAg8Zn2", "space_group": "C2/m", "property": "electric field gradients and quadrupole couplings", "method": {"name": "r²SCAN", "program": "dft", "known_error": "In our tests on 74 crystals, 83 quadrupole couplings of various elements lay typically 10% from the measured ones, and within 25% four times in five, though small ones can be far off."}, "notes": ["The gradients are for atoms at rest. Vzz is the tensor's principal value of largest size. A coupling is the size of eQVzz/h, for the isotope's tabulated quadrupole moment Q (Stone, IAEA, INDC(NDS)-0833, 2021). A site's number counts its element's sites in the structure's order."], "caution": "Some of these results are doubtful; see the notes after them.", "values": {"sites": {"Ca": {"Vzz_1e21_V_per_m2": 0.41, "asymmetry": 0.06, "isotope": "43Ca", "quadrupole_coupling_size_MHz": 0.405, "highest_NQR_line_MHz": 0.087}, "Ag1": {"Vzz_1e21_V_per_m2": 3.64, "asymmetry": 0.12}, "Ag2": {"Vzz_1e21_V_per_m2": 3.61, "asymmetry": 0.02}, "Ag3": {"Vzz_1e21_V_per_m2": 5.35, "asymmetry": 1.0}, "Ag4": {"Vzz_1e21_V_per_m2": -2.69, "asymmetry": 0.88}, "Zn": {"Vzz_1e21_V_per_m2": -1.67, "asymmetry": 0.33, "Vzz_axis": "at 46° to its shortest bond (to Ag)", "isotope": "67Zn", "quadrupole_coupling_size_MHz": 4.94, "highest_NQR_line_MHz": 1.45}}}, "structure": {"cell": {"a": 14.528, "b": 4.213, "c": 6.746, "beta": 109.6}, "sites": [["Ca", "2a", 0, 0, 0], ["Ag", "4i", 0.1013, 0, 0.4747], ["Ag", "4i", 0.1867, 0, 0.9212], ["Ag", "4i", 0.3499, 0, 0.7742], ["Ag", "4i", 0.4505, 0, 0.28], ["Zn", "4i", 0.2741, 0, 0.3476]], "relaxed_in": "r²SCAN", "starting_structure": "a calculated one from the Alexandria database"}, "ground_state": {"method": "r²SCAN", "program": "dft", "energy_above_hull_meV_per_atom": 59, "magnetic_order": "none"}, "notes_on_the_results": {"notes": ["At Ca, Ag1, Ag2, Ag3 and Ag4, a coarser mesh of k-points may change the gradient by up to a quarter, or by 0.04 × 10²¹ V/m² where it is small.", "Where the asymmetry is near 1, Vzz's sign and axis say little."]}, "run_times": {"this_property": ["r²SCAN single point with electric field gradients, 2 runs (11 atoms): 16 s (450 k-points) and 41 s (1,024 k-points) on 16 vCPUs (Intel Xeon)."]}}